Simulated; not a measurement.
{"formula": "Ba(IO3)2·H2O", "space_group": "C2/c", "property": "relaxed structure and ground state", "method": {"name": "MS2", "program": "VASP 6.6.1", "in_general": "The crystal is relaxed with density functional theory in VASP, a plane-wave PAW code, using MS2, a meta-GGA functional, with spin. DFT starts from a learned potential's guess (PET-MAD or PET-OMat) where that lies near the starting structure, and from the starting structure too where the guess goes far. A few collinear magnetic orders are tried wherever a moment survives, and the relaxation keeps the starting symmetry unless such an order lowers it. All this is at 0 K, for perfectly ordered crystals, without zero-point energy, spin–orbit coupling, a Hubbard U or long-range dispersion forces. VASP gives the energies, forces and stresses, and our own optimiser moves the atoms and the cell, with the stress corrected for the finite cutoff. In our tests, runs on one structure settled in states up to 0.17 eV per atom apart, and volumes were up to 8% too small."}, "structure": {"cell": {"a": 13.202, "b": 8.079, "c": 9.053, "beta": 131.66}, "sites": [["Ba", "4e", 0, 0.1418, 0.25], ["H", "8f", 0.0319, 0.2604, 0.8611], ["I", "8f", 0.1844, 0.464, 0.6945], ["O", "4e", 0, 0.8094, 0.25], ["O", "8f", 0.0841, 0.3461, 0.0899], ["O", "8f", 0.1474, 0.049, 0.633], ["O", "8f", 0.1846, 0.407, 0.5012]], "relaxed_in": "MS2", "starting_structure": "a measured one from the Crystallography Open Database", "before_relaxation": {"space_group": "C2/c", "cell": {"a": 13.169, "b": 7.987, "c": 9.048, "beta": 131.23}, "sites": [["Ba", "4e", 0, 0.1412, 0.25], ["H", "8f", 0.0321, 0.26, 0.8604], ["I", "8f", 0.1882, 0.4663, 0.6974], ["O", "4e", 0, 0.8015, 0.25], ["O", "8f", 0.0892, 0.343, 0.0969], ["O", "8f", 0.145, 0.0503, 0.6326], ["O", "8f", 0.1864, 0.4098, 0.5028]]}}, "values": {"volume_Å3_per_atom": 15.03, "density_g_per_cm3": 4.65, "formation_energy_eV_per_atom": -1.109, "band_gap_eV": 4.09, "least_direct_gap_eV": 4.14, "magnetic_order": "none"}, "measured": ["Measured at an unlisted temperature: a = 13.169 Å, b = 7.987 Å, c = 9.048 Å and β = 131.23° (Kellersohn et al., Acta Crystallographica B, 1992; COD 2100756). The relaxed volume is 0.8% larger. In the measured cell, the relaxed fractional coordinates put every atom within 0.07 Å of its measured place."], "notes_on_the_results": {"notes": ["Relaxed Ba(IO₃)₂·H₂O: space group C2/c, 24 atoms in the primitive cell, 15.03 Å³ per atom, 4.65 g/cm³", "Neighbours: Ba has 11 O at 2.69 to 3.18 Å. H has 1 O at 0.97 Å, and faces 1 O at 1.83 Å (O–H···O 166°). I has 3 O (1 at 1.80, 1 at 1.81 and 1 at 1.83 Å) [IO₃ trigonal pyramid]. O1 has 2 H at 0.97 Å (109° apart) and 1 Ba at 2.69 Å. O2 has 1 I at 1.83 Å and 1 Ba at 2.86 Å. O3 has 1 I at 1.80 Å and 2 Ba at 2.72 and 3.17 Å. O4 has 1 I at 1.81 Å and 2 Ba at 2.89 and 3.18 Å.", "Formation energy: −1.109 eV per atom, from bcc Ba (space group Im-3m), H₂ molecules, solid I₂ (space group Cmce) and O₂ molecules.", "Magnetism: no moments survive from a start with parallel spins.", "Band gap (MS2): 4.09 eV, indirect, from a point near k = (0.08, 0.46, 0) to the zone-boundary point k = (0.5, 0.5, 0). At their nearest, the two edges' k-points lie 0.27 Å⁻¹ apart. The least direct gap is 4.14 eV, at a point near k = (0.42, 0.46, 0). Here k is in the reciprocal axes of the conventional cell."]}, "run_times": {"this_calculation": ["VASP, MS2 single point (24 atoms, 16 k-points, spin-polarised, light settings): 5.7 min on 4 vCPUs (AMD EPYC).", "VASP, MS2 single point (24 atoms, 4×4×4 k-mesh): 3.2 min on 16 vCPUs (Intel Xeon).", "The learned potential PET-OMat, finite-difference Hessian to precondition DFT's relaxation (24 atoms): 10 s on 4 vCPUs (Intel Xeon).", "VASP, MS2 relaxation (24 atoms, 16 k-points, 4 steps): 4.1 min on 16 vCPUs (Intel Xeon).", "VASP, MS2 single point with band energies (24 atoms, 3×3×3 k-mesh, bands at 99 k-points): 11 min on 16 vCPUs (Intel Xeon).", "Together these used 5.2 vCPU-hours."]}}